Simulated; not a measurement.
{"film": "amorphous In–Ga–Zn oxide (In:Ga:Zn = 1:1:2)", "defect": "an added water molecule", "series": "Water molecules in amorphous In–Ga–Zn oxide (In:Ga:Zn = 1:1:2), from site to site", "method": "Plane-wave PAW DFT in our DFT code, at the one k-point (¼, ¼, ¼) and at the film's own fixed lattice. r²SCAN found the structures, with the middle of a smooth cutoff at 330 eV in the searches and then at 540 eV. HSE06, DD-PBE0 and HISS are single points at those structures, at 510 eV. DD-PBE0 has 1/ε∞ = 0.28 of exact exchange, by the film's calculated ε∞, and HISS is a double range-separated hybrid. An even number of electrons was relaxed without spin, and then tested for a lower magnetic state in r²SCAN, but not in the hybrids. \"HSE06, relaxed\" is no single point, but has each structure converged again in HSE06. At each charge DFT relaxed starting structures about the site. Where a first round of those gave a form of the wanted sort, with an even number of electrons, a learned potential proposed more. The lowest form of that sort was taken, which needn't be the lowest in the cell. Where hops were searched, it then settled, step by step, into any lower minimum that it reaches with its charge kept, either over less than 0.2 eV or, if that minimum is no hop away, by a way no higher than its lowest hop. The film wasn't annealed about it. Only the neutral molecule was searched, whole or split into two hydroxyls. For those, each H in turn was also tried on every O within 6 Å of the chosen one, so they needn't be neighbours. The first starts lay within about 3.5 Å of the chosen O, and were followed wherever they relaxed to. No dispersion correction was added, which would lower a molecule's energy in the film. Its turning and rattling are treated as harmonic vibrations, which is crude in a wide void. A formation energy counts from the free molecule at rest. The edges are from a 2×2×2 mesh through Γ. Electrons that spread over more than a quarter of the atoms are the band's, and give no value. Atoms' charges and spins, lengths and harmonic wavenumbers are r²SCAN's, the last with all but the defect's own atoms held. A free energy adds the ideal gases, those atoms' modes and an O₂'s spin states, less the chosen O's three modes for each O of the film that those atoms include or replace, and no other change in the film's vibrations or edges. To see whether the glass itself had relaxed, each of r²SCAN's forms was undone and relaxed, which can miss a gain. A form one hop away wasn't, and may include one. It's the end of a hop that was recorded, and others may end lower. In, Ga and Zn count as bonded to O, F or N within 2.65, 2.35 and 2.5 Å, and to Cl within 0.35 more. Two anions are bonded within 2.1 Å, or 2.3 with Cl. A metal's count of O leaves out an added O₂. Its bond to O is broken or made if it passes that length by 0.15 Å on both sides. Coordinates are in Å from the middle of the defect's anions, or from the O that has most of a lone hole, as are a form's distances to the chosen site and to other forms. The film's change leaves out any atom that is added or taken out, with its bonds.", "film's_making": "The film is modelled by 8 cubic, periodic and stoichiometric cells of 162 atoms, with no surface and no hydrogen of their own. A learned potential cooled each from a melt, at 30 K/ps from 1,900 to 700 K, at no pressure. Most compositions were cooled more slowly, but those like this one then tend to crystallise. r²SCAN relaxed the cells to zero pressure, though a cube keeps a shear stress of about 1 GPa, and aged them: it put a vacancy (neutral, and +2) or a proton at each O, or a hydride beside each metal atom, relaxed, undid that and relaxed again, and kept any form that was over 0.04 eV lower with no O–O or metal–metal bond. A wider search can still find lower ones. A sputtered or ALD film isn't made so, and its structure may differ.", "known_errors": "At 30 sites of ten such defects in three compositions, r²SCAN's search was repeated with up to twice the starts and other random shakes. Of their 55 forms, 51 kept their energy within 0.05 eV. The other four differed by 0.3 to 0.5 eV (20 to 35% of r²SCAN's mean gap), two each way, so a search can miss a lower form. In cells four times as large, relaxed again in r²SCAN at the lower cutoff and with no new search, 55 formation energies moved by 0.13 eV, and 39 levels by 0.12 (root mean squares; both about 9% of that gap). Those of charged added O, of two holes and of two trapped electrons moved by up to 0.5. At the same structures, 16 r²SCAN levels differed in VASP by 0.04 eV, and 47 formation energies by 0.08 (root mean squares; 3 and 6% of that gap).", "lab_check": "No energy or level of this defect in an amorphous film was compared with a measurement, so those and their trends with composition are unchecked. In crystals, the enthalpies of making Zn(OH)₂, GaOOH and In(OH)₃ from their metals' oxides and water vapour were compared with measured ones, at 298 K and with r²SCAN's harmonic modes. HSE06's were 20% off (0.14 eV for each H₂O; a root mean square), within our bar of 0.2 eV, DD-PBE0's 19%, HISS's 18% and r²SCAN's 6%. HSE06's changes between metals were off by 97% of the measured changes (0.2 eV), which misses our bar of 50%, mostly as it binds GaOOH's water too weakly. The other hybrids' were about as far off, and r²SCAN's by 25%.", "cell": {"atoms": "In18 Ga18 Zn36 O90", "side_Å": 12.61, "film's_density_g/cm³": 5.67}, "site": "cell 3, site 75, an O that was chosen beside its cell's widest void", "cell's_gap_eV": {"r²SCAN": 1.29, "HSE06": 2.4, "DD-PBE0": 3.38, "HISS": 3.33, "HSE06, relaxed": 2.46}, "charges": [{"charge": "0", "starting_structures": "177", "it_is": "two hydroxyls", "its_anions": [{"atom": "O", "its_metals_(and_how_many_O_each_has)": "Ga at 1.88 Å (5 O), In at 2.18 Å (6 O)", "Bader_charge_e": -1.3}, {"atom": "O", "its_metals_(and_how_many_O_each_has)": "Zn at 1.99 Å (5 O), Ga at 2.06 Å (5 O), Zn at 2.09 Å (5 O)", "Bader_charge_e": -1.3}], "hydrogen": [{"nearest_O_Å": 0.99, "next_O_Å": 1.78, "between_those_O_Å": 2.74, "nearest_O's_metals": "Ga at 1.88 Å (5 O), In at 2.18 Å (6 O)", "other_H_Å": 6.284, "Bader_charge_e": 0.61}, {"nearest_O_Å": 0.985, "next_O_Å": 1.74, "between_those_O_Å": 2.67, "nearest_O's_metals": "Zn at 1.99 Å (5 O), Ga at 2.06 Å (5 O), Zn at 2.09 Å (5 O)", "other_H_Å": 6.284, "Bader_charge_e": 0.61}], "from_the_chosen_site_Å": 1.33, "film's_change": {"furthest_move": "O by 1.22 Å", "move_over_0.5_Å": "2 O and 1 Zn", "bonds_broken": "1 Ga–O and 1 Zn–O", "bonds_made": "1 Ga–O and 1 Zn–O"}, "its_own_atoms'_wavenumbers_cm⁻¹": [3312, 3209, 1121, 1118, 956, 843, 541, 484, 375, 365, 311, 301], "formation_energy_eV": {"r²SCAN": -0.79, "HSE06": -0.47, "DD-PBE0": -0.52, "HISS": -0.61, "HSE06, relaxed": -0.44}, "to_add_for_a_free_energy_eV": {"against": "0.01 bar of H₂O", "100 °C": 0.88}, "lowest_form_of_the_other_sort": {"it_is": "a whole molecule", "its_anions": [{"atom": "O", "its_metals_(and_how_many_O_each_has)": "Zn at 2.36 Å (5 O), Zn at 2.45 Å (5 O)", "Bader_charge_e": -1.29}], "hydrogen": [{"nearest_O_Å": 0.994, "next_O_Å": 1.61, "between_those_O_Å": 2.6, "nearest_O's_metals": "Zn at 2.36 Å (5 O), Zn at 2.45 Å (5 O)", "other_H_Å": 1.564, "Bader_charge_e": 0.62}, {"nearest_O_Å": 0.984, "next_O_Å": 1.68, "between_those_O_Å": 2.62, "nearest_O's_metals": "Zn at 2.36 Å (5 O), Zn at 2.45 Å (5 O)", "other_H_Å": 1.564, "Bader_charge_e": 0.63}], "from_the_chosen_site_Å": 2.55, "film's_change": {"furthest_move": "Zn by 0.71 Å", "move_over_0.5_Å": "1 Zn", "bonds_broken": "1 Zn–O", "bonds_made": "1 Zn–O"}, "atoms_within_3.5_Å_xyz": "O 0.00 0.00 0.00; H 0.40 -0.83 0.34; H 0.23 0.68 0.68; Zn -0.56 -0.29 -2.28; Zn -2.13 -1.20 -0.14; O 0.30 -1.93 -1.71; O 0.42 1.83 1.80; O 0.72 -2.08 1.43; O -2.25 0.30 -1.38; O 2.79 0.21 -1.04; Ga -2.49 1.76 -0.31; O -2.09 -1.36 1.79; O -1.25 3.03 -0.49; Ga 0.41 3.25 0.57; Ga -1.23 1.68 2.62; In 2.31 -1.70 -1.75; O 0.14 1.31 -3.11; O -2.67 1.42 1.51; Ga -0.72 -2.03 2.72", "its_own_atoms'_wavenumbers_cm⁻¹": [3325, 3094, 1669, 890, 843, 720, 325, 282, 178], "formation_energy_eV": {"r²SCAN": -0.3, "HSE06": -0.07, "DD-PBE0": -0.13, "HISS": -0.32, "HSE06, relaxed": -0.05}, "to_add_for_a_free_energy_eV": {"against": "0.01 bar of H₂O", "100 °C": 0.85}}}], "two_hydroxyls_over_the_whole_molecule_eV": {"r²SCAN": -0.49, "HSE06": -0.4, "DD-PBE0": -0.39, "HISS": -0.3, "HSE06, relaxed": -0.39}, "note_on_the_runs": "A run of rough relaxations has up to four, with the time of all and the steps of the longest.", "run_times": ["rough r²SCAN relaxations of a search, in our DFT code, 48 runs (162 to 165 atoms): 147 to 3,287 s each on 4 vCPUs (AMD EPYC, Intel Xeon).", "relaxations with a learned potential, and not DFT (165 atoms): 7 s on one shared H100.", "r²SCAN relaxation and single point, in our DFT code, 3 runs (162 to 165 atoms): 170 to 261 s each on 8 vCPUs (AMD EPYC, Intel Xeon).", "single points in HSE06, DD-PBE0, HISS, with the search for lower states, in our DFT code, 2 runs (165 atoms): 41 to 54 s each on one H100.", "HSE06 relaxation and single point, in our DFT code, 2 runs (165 atoms): 22 s each on one H100.", "r²SCAN force constants by finite differences, in our DFT code, 3 runs (162 to 165 atoms): 702 to 975 s each on 8 vCPUs (AMD EPYC, Intel Xeon).", "the molecule H₂O in each method, with its modes, in our DFT code (3 atoms): 178 s on 8 vCPUs (AMD EPYC).", "rough r²SCAN relaxations of a search, in our DFT code (162 atoms): 47 s on 8 vCPUs (AMD EPYC).", "single points in HSE06, DD-PBE0, HISS, with the search for lower states, in our DFT code (162 atoms): 48 s on one H200.", "HSE06 relaxation and single point, in our DFT code (162 atoms): 26 s on one H200.", "single points in r²SCAN, HSE06, DD-PBE0, HISS, with the search for lower states, in our DFT code (162 atoms): 102 s on one H200.", "single points in HSE06, with the search for lower states, in our DFT code (162 atoms): 33 s on one H200."]}